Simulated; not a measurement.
{"formula": "Mg2Sc3TiS8", "space_group": "R-3m", "property": "electric field gradients and quadrupole couplings", "method": {"name": "r²SCAN", "program": "dft", "known_error": "In our tests on 74 crystals, none a known magnet or with a U, 83 quadrupole couplings lay typically 10% from the measured ones, but small ones can be far off, and in four salts with nearly degenerate d orbitals Fe's Mössbauer splittings were mostly 1.6 to 3 times too large."}, "notes": ["The gradients are for atoms at rest. Vzz is the tensor's principal value of largest size. A coupling is the size of eQVzz/h, for the isotope's tabulated quadrupole moment Q (Stone, IAEA, INDC(NDS)-0833, 2021). A site's number counts its element's sites in the structure's order.", "The gradients are those of the magnetic state, whose order, uneven filling of the orbitals or slight distortion can give a site a gradient or an asymmetry that the structure's symmetry forbids. Where it makes a site's atoms differ, the largest is given. An NQR line leaves out the hyperfine field of that order, which would split it.", "The remaining notes are on the crystal's structure and ground state.", "r²SCAN can choose the wrong magnetic order, or give one to a crystal that really has none."], "caution": "The crystal's structure or ground state is in some doubt; see the notes after the results.", "structure": {"cell": {"a": 7.519, "c": 18.199}, "sites": [["Mg", "6c", 0, 0, 0.3752], ["Sc", "9d", 0.5, 0, 0.5], ["Ti", "3a", 0, 0, 0], ["S", "6c", 0, 0, 0.242], ["S", "18h", 0.1547, 0.8453, 0.0833]], "relaxed_in": "r²SCAN", "starting_structure": "a calculated one from the Materials Project"}, "values": {"sites": {"Mg": {"Vzz_1e21_V_per_m2": 0.182, "asymmetry": 0.0, "isotope": "25Mg", "quadrupole_coupling_size_MHz": 0.876, "highest_NQR_line_MHz": 0.263}, "Sc": {"Vzz_1e21_V_per_m2": -0.43, "asymmetry": 0.51, "Vzz_axis": "towards a neighbouring S", "isotope": "45Sc", "quadrupole_coupling_size_MHz": 2.27, "highest_NQR_line_MHz": 0.474}, "Ti": {"Vzz_1e21_V_per_m2": -6.99, "asymmetry": 0.0, "isotope": "49Ti", "quadrupole_coupling_size_MHz": 41.7, "highest_NQR_line_MHz": 8.94}, "S1": {"Vzz_1e21_V_per_m2": 1.28, "asymmetry": 0.0, "isotope": "33S", "quadrupole_coupling_size_MHz": 2.14, "highest_NQR_line_MHz": 1.07}, "S2": {"Vzz_1e21_V_per_m2": 1.64, "asymmetry": 0.23, "isotope": "33S", "quadrupole_coupling_size_MHz": 2.75, "highest_NQR_line_MHz": 1.39}}}, "ground_state": {"method": "r²SCAN", "program": "dft", "energy_above_hull_meV_per_atom": 23, "magnetic_order": "ferromagnetic", "kind_of_order_is_decided_in_this_method": false}, "notes_on_the_results": {"notes": ["The remaining notes are on the crystal's structure and ground state.", "The magnetic order is undecided, since the lowest states are too close to rank with confidence.", "The gap depends on the order: in r²SCAN and on the same k-points, another state, with opposed spins and no net moment, has a gap that is 0.11 eV wider.", "Calculated moments can open a gap as narrow as this crystal's in one that is really a metal, as r²SCAN's do in TaSe₂, though a real gap may also be wider."]}, "run_times": {"this_property": ["r²SCAN single point with electric field gradients (14 atoms, 128 k-points, spin-polarised): 42 s on 4 vCPUs (AMD EPYC)."]}}